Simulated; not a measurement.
{"material": "amorphous B₂Ba₂O₅ on 4H-SiC", "family": "amorphous insulators on GaN and silicon carbide", "design": {"channel": "4H-SiC", "host": "B", "guest": "Ba", "share": 0.5, "nitrogen": 0}, "what": "one cell of amorphous B₂Ba₂O₅", "formula": "Ba24B24O60", "method": "Quenched from the melt with the learned potential PET-MAD, which also gave the vibrations, and relaxed with its cell in r²SCAN (our DFT code). The gap with vibrations is from one snapshot, so its difference from the gap at rest is noisy. A gap is at Γ. It passes over one filled level for every 20 anions, and up to as many empty ones that are spread over fewer than ten atoms. The optical permittivity is from r²SCAN in VASP.", "check_against_measurements": {"summary": "Barriers for holes were compared with 18 photoemission values from three groups, mostly of simple oxides on GaN. A change of insulator within one group's values was 0.63 eV off, against 1.03 eV for predicting no change, but among the metal oxides alone it was hardly better than predicting no change. Barriers for electrons failed the same check (1.6 eV off, no better than no change), and oxynitrides, the interface's own dipole and the other properties are unchecked.", "properties": {"barrier for holes": {"bar": "missed, with an error in a change of 0.63 eV, where 0.5 was allowed and predicting no change gives 1.03", "least_change_taken_as_resolved": "0.65 eV"}}, "failed": {"barrier for electrons": "an error in a change of 1.63 eV, against a bar of 0.50 and 1.60 for predicting no change"}}, "known_limit": "Against 12 measured cases on GaN and SiC, ten of this method's conduction edges were within about 0.8 eV, as often high as low. MgO's was about 3 eV too low, and that of an oxide of Al and Ti 1.5 eV too high. So a change in the barrier for electrons between insulators was no better than predicting none.", "caveats": ["By our own rule, a cell is partly crystallised if its cations' strongest Bragg peak is over half a perfect crystal's. Glassy ones have 0.15 to 0.4 of it, and some lie between.", "The hybrid's gaps of these glasses can miss those of real films by about 2 eV either way. Silica's is 9.9 eV against a measured 8.9 (Afanas'ev and Stesmans, 2000), and MgO's barriers on GaN are 2.3 eV for holes and 0.1 for electrons, against a measured 1.2 and 2.8 (Supardan and colleagues, 2019)."], "quench_ps": 13.8, "partly_crystallised": false, "density_g_cm3": 4.01, "optical_permittivity_zz": 2.686, "gap_ev": {"r2scan": 3.838, "hse06": 4.777, "dielectric_dependent_pbe0": 6.561, "dielectric_dependent_pbe0_with_vibrations": 6.388}, "cations": {"B": {"anions_around": 2.875, "median_bond_angstrom": 1.367}, "Ba": {"anions_around": 7.167, "median_bond_angstrom": 2.766}}, "largest_force_left_ev_angstrom": 0.016, "structure_from_learned_potential": {"lattice_angstrom": [[12.585, 0.0, 0.0], [0.0, 12.585, 0.0], [0.0, 0.0, 12.585]], "sites_fractional": [["O", 0.076, 0.6923, 0.6612], ["O", 0.5904, 0.9797, 0.3939], ["O", 0.1621, 0.8133, 0.5418], ["Ba", 0.5053, 0.7667, 0.1139], ["O", 0.2975, 0.113, 0.2279], ["O", 0.2169, 0.083, 0.5043], ["Ba", 0.6991, 0.4936, 0.9284], ["Ba", 0.2606, 0.0181, 0.0273], ["B", 0.3864, 0.4244, 0.5057], ["O", 0.4804, 0.1863, 0.7658], ["B", 0.1631, 0.0994, 0.7775], ["O", 0.4024, 0.7418, 0.3387], ["O", 0.0587, 0.4405, 0.8089], ["Ba", 0.1764, 0.6496, 0.8588], ["Ba", 0.9194, 0.5832, 0.7264], ["O", 0.401, 0.3148, 0.5057], ["B", 0.8381, 0.0956, 0.5587], ["Ba", 0.1234, 0.5947, 0.4348], ["O", 0.6468, 0.3449, 0.2703], ["O", 0.9628, 0.723, 0.8827], ["B", 0.5111, 0.0311, 0.1532], ["B", 0.146, 0.1265, 0.5736], ["B", 0.3158, 0.2092, 0.1796], ["Ba", 0.8408, 0.7608, 0.258], ["O", 0.8323, 0.3119, 0.2416], ["O", 0.8204, 0.0042, 0.5043], ["B", 0.1671, 0.7438, 0.6269], ["O", 0.694, 0.4077, 0.4427], ["O", 0.7652, 0.5711, 0.2515], ["O", 0.9091, 0.9762, 0.2364], ["B", 0.7303, 0.271, 0.8425], ["O", 0.5784, 0.8461, 0.9177], ["O", 0.7501, 0.3474, 0.7695], ["O", 0.8431, 0.1937, 0.5184], ["Ba", 0.9581, 0.4853, 0.1509], ["O", 0.8539, 0.0845, 0.6736], ["B", 0.7226, 0.697, 0.5646], ["O", 0.7843, 0.1688, 0.8285], ["O", 0.6659, 0.28, 0.9287], ["B", 0.4257, 0.4983, 0.8839], ["O", 0.1025, 0.9584, 0.1892], ["O", 0.9266, 0.5438, 0.5195], ["O", 0.6431, 0.8415, 0.2703], ["Ba", 0.5934, 0.3355, 0.6097], ["B", 0.025, 0.4551, 0.9132], ["B", 0.9158, 0.7108, 0.9704], ["B", 0.7695, 0.0953, 0.7449], ["O", 0.7315, 0.4314, 0.1292], ["O", 0.9208, 0.4816, 0.9334], ["O", 0.4691, 0.0669, 0.6053], ["Ba", 0.6372, 0.9134, 0.5812], ["O", 0.2459, 0.0446, 0.8184], ["B", 0.5791, 0.921, 0.304], ["Ba", 0.2478, 0.3304, 0.8838], ["O", 0.8657, 0.6978, 0.0558], ["O", 0.184, 0.6941, 0.0926], ["Ba", 0.5757, 0.5945, 0.3816], ["Ba", 0.9104, 0.3634, 0.4257], ["O", 0.768, 0.6407, 0.4782], ["O", 0.3581, 0.2926, 0.241], ["Ba", 0.5192, 0.3131, 0.0981], ["Ba", 0.7529, 0.1015, 0.3239], ["B", 0.1509, 0.6833, 0.1985], ["B", 0.707, 0.5415, 0.167], ["O", 0.3901, 0.5995, 0.2134], ["O", 0.6797, 0.0405, 0.7375], ["O", 0.3004, 0.2308, 0.0725], ["O", 0.2909, 0.4704, 0.4807], ["O", 0.9366, 0.7159, 0.4377], ["Ba", 0.2721, 0.9089, 0.3215], ["O", 0.4924, 0.9529, 0.2353], ["B", 0.2543, 0.7795, 0.0614], ["Ba", 0.9629, 0.8644, 0.5832], ["O", 0.0831, 0.4231, 0.3112], ["O", 0.4653, 0.0122, 0.0578], ["Ba", 0.9666, 0.2611, 0.7218], ["O", 0.0518, 0.6623, 0.2269], ["O", 0.4749, 0.4868, 0.5326], ["O", 0.2306, 0.6864, 0.2786], ["Ba", 0.2962, 0.9374, 0.6558], ["Ba", 0.6023, 0.0778, 0.9268], ["O", 0.3326, 0.5185, 0.8276], ["O", 0.2654, 0.8001, 0.9575], ["B", 0.5328, 0.8417, 0.8291], ["O", 0.3042, 0.8369, 0.1375], ["Ba", 0.2574, 0.458, 0.1512], ["O", 0.7898, 0.7456, 0.6344], ["O", 0.6217, 0.2336, 0.4222], ["O", 0.1269, 0.0671, 0.6721], ["O", 0.4182, 0.4388, 0.9762], ["O", 0.092, 0.2193, 0.561], ["B", 0.3472, 0.6753, 0.2761], ["B", 0.8811, 0.6333, 0.4783], ["Ba", 0.2104, 0.2922, 0.4068], ["B", 0.0063, 0.9699, 0.2122], ["O", 0.578, 0.1137, 0.1734], ["B", 0.4741, 0.1261, 0.6865], ["O", 0.2606, 0.732, 0.6822], ["Ba", 0.4447, 0.146, 0.3881], ["O", 0.6341, 0.5939, 0.1115], ["O", 0.4888, 0.8426, 0.7389], ["O", 0.6149, 0.7048, 0.5636], ["Ba", 0.4385, 0.6282, 0.6745], ["B", 0.7428, 0.3611, 0.216], ["O", 0.1016, 0.4499, 0.9943], ["B", 0.6544, 0.3283, 0.3841], ["O", 0.521, 0.5333, 0.8421], ["O", 0.1156, 0.1819, 0.8265]]}, "structure_after_r2scan": {"lattice_angstrom": [[12.804, 0.66, -0.247], [0.66, 12.284, 0.205], [-0.247, 0.205, 11.929]], "sites_fractional": [["O", 0.0812, 0.7032, 0.6593], ["O", 0.6404, 0.9506, 0.3758], ["O", 0.1388, 0.8375, 0.5341], ["Ba", 0.481, 0.7529, 0.1044], ["O", 0.3042, 0.1416, 0.209], ["O", 0.1885, 0.0845, 0.5032], ["Ba", 0.7049, 0.533, 0.9133], ["Ba", 0.257, 0.0332, 0.0351], ["B", 0.3884, 0.4006, 0.5056], ["O", 0.4278, 0.2414, 0.7091], ["B", 0.1791, 0.12, 0.7961], ["O", 0.363, 0.731, 0.4132], ["O", 0.0898, 0.4548, 0.7992], ["Ba", 0.1959, 0.6538, 0.8698], ["Ba", 0.9335, 0.6019, 0.7296], ["O", 0.4039, 0.2802, 0.5113], ["B", 0.8416, 0.1161, 0.5725], ["Ba", 0.1062, 0.5717, 0.4501], ["O", 0.6798, 0.3116, 0.2482], ["O", 0.9802, 0.7332, 0.9004], ["B", 0.5187, 0.0037, 0.1365], ["B", 0.1315, 0.1415, 0.5808], ["B", 0.3476, 0.2243, 0.1508], ["Ba", 0.834, 0.7466, 0.2483], ["O", 0.8636, 0.2789, 0.2209], ["O", 0.8633, 0.065, 0.4764], ["B", 0.1595, 0.7657, 0.6251], ["O", 0.6957, 0.3957, 0.426], ["O", 0.7774, 0.5524, 0.2527], ["O", 0.9056, 0.9436, 0.1963], ["B", 0.7329, 0.2547, 0.8672], ["O", 0.5824, 0.738, 0.8966], ["O", 0.753, 0.3494, 0.8135], ["O", 0.8302, 0.2239, 0.5918], ["Ba", 0.967, 0.4673, 0.1449], ["O", 0.8289, 0.0448, 0.6718], ["B", 0.7069, 0.706, 0.5919], ["O", 0.8036, 0.1588, 0.8338], ["O", 0.6575, 0.2405, 0.9386], ["B", 0.4194, 0.5074, 0.8824], ["O", 0.0886, 0.9982, 0.1885], ["O", 0.9244, 0.5133, 0.5303], ["O", 0.6303, 0.7815, 0.2797], ["Ba", 0.6273, 0.319, 0.6225], ["B", 0.0513, 0.4602, 0.9064], ["B", 0.9162, 0.708, 0.9711], ["B", 0.7618, 0.1033, 0.7473], ["O", 0.7553, 0.4211, 0.1138], ["O", 0.9431, 0.469, 0.914], ["O", 0.4431, 0.0948, 0.5755], ["Ba", 0.6298, 0.9472, 0.5941], ["O", 0.2819, 0.081, 0.8182], ["B", 0.5956, 0.8859, 0.3013], ["Ba", 0.2723, 0.3352, 0.846], ["O", 0.8472, 0.6782, 0.0348], ["O", 0.1737, 0.7143, 0.1075], ["Ba", 0.587, 0.5913, 0.3798], ["Ba", 0.9176, 0.331, 0.4315], ["O", 0.7571, 0.6126, 0.5392], ["O", 0.385, 0.3053, 0.2161], ["Ba", 0.5352, 0.3542, 0.0713], ["Ba", 0.7567, 0.0909, 0.2739], ["B", 0.1392, 0.6922, 0.2147], ["B", 0.7132, 0.5207, 0.1716], ["O", 0.3908, 0.6196, 0.2513], ["O", 0.6578, 0.1067, 0.7267], ["O", 0.3565, 0.2281, 0.0358], ["O", 0.2903, 0.4463, 0.4778], ["O", 0.8972, 0.6958, 0.4522], ["Ba", 0.2274, 0.914, 0.3608], ["O", 0.5053, 0.9335, 0.2353], ["B", 0.249, 0.7906, 0.0864], ["Ba", 0.9368, 0.8711, 0.5693], ["O", 0.0802, 0.4133, 0.3182], ["O", 0.4741, 0.9711, 0.0404], ["Ba", 0.959, 0.2781, 0.7606], ["O", 0.0429, 0.6667, 0.2326], ["O", 0.4745, 0.4547, 0.5226], ["O", 0.2146, 0.6843, 0.3052], ["Ba", 0.3077, 0.9576, 0.6566], ["Ba", 0.5123, 0.1102, 0.8807], ["O", 0.3518, 0.5288, 0.7897], ["O", 0.2828, 0.7992, 0.9813], ["B", 0.546, 0.8177, 0.834], ["O", 0.2848, 0.8489, 0.1707], ["Ba", 0.2679, 0.4834, 0.16], ["O", 0.7701, 0.7706, 0.6484], ["O", 0.6389, 0.2163, 0.4142], ["O", 0.1314, 0.0901, 0.6917], ["O", 0.3728, 0.4951, 0.9854], ["O", 0.0799, 0.2423, 0.5625], ["B", 0.3307, 0.6791, 0.3225], ["B", 0.8608, 0.6067, 0.5005], ["Ba", 0.2155, 0.2694, 0.3857], ["B", 0.9972, 0.9712, 0.1892], ["O", 0.5726, 0.0911, 0.1523], ["B", 0.4235, 0.2022, 0.6053], ["O", 0.2544, 0.7581, 0.6844], ["Ba", 0.4754, 0.1303, 0.3531], ["O", 0.6179, 0.5635, 0.1328], ["O", 0.5082, 0.8985, 0.7715], ["O", 0.6007, 0.7211, 0.5816], ["Ba", 0.4179, 0.6334, 0.6227], ["B", 0.7719, 0.3347, 0.195], ["O", 0.1202, 0.4628, 0.9978], ["B", 0.6694, 0.3097, 0.3707], ["O", 0.5256, 0.4878, 0.875], ["O", 0.1244, 0.1833, 0.8675]]}, "run_times": ["r²SCAN and HSE06 on the channel's crystal in our DFT code (8 atoms): 8 s on 16 vCPUs (Intel Xeon).", "melt, quench and vibrations of the glass with PET-MAD, 6 runs (108 atoms): 2,261 to 2,433 s each on 4 vCPUs (AMD EPYC).", "r²SCAN relaxation of the glass in our DFT code, 6 runs (108 atoms): 517 to 604 s each on 16 vCPUs (AMD EPYC).", "levels of the glass in our DFT code, once with HSE06 and twice with dielectric-dependent PBE0, 6 runs (108 atoms): 249 to 600 s each on 16 vCPUs (AMD EPYC, Intel Xeon).", "melt and quench of the insulator on the channel with PET-MAD, 10 runs (279 atoms): 724 to 1,791 s each on 16 vCPUs (AMD EPYC, Intel Xeon).", "r²SCAN relaxation of the stack in our DFT code, 10 runs (375 atoms): 254 to 774 s each on 16 vCPUs (AMD EPYC, Intel Xeon)."]}